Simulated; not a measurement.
{"material": "amorphous Al₀.₆Nd₀.₄O₁.₀₉N₀.₂₇ on GaN", "family": "amorphous insulators on GaN and silicon carbide", "design": {"channel": "GaN", "host": "Al", "guest": "Nd", "share": 0.4, "nitrogen": 0.2}, "what": "band alignment of amorphous Al₀.₆Nd₀.₄O₁.₀₉N₀.₂₇ on GaN(0001)", "method": "The line-up is the mean of 10 stacks in r²SCAN, and the insulator's edges are the median of 6 vibrating cells in dielectric-dependent PBE0. All were quenched with the learned potential PET-MAD. The channel's edges are HSE06's, with spin–orbit coupling. The code is our DFT code, but for the channel's lattice and spin–orbit shift and the permittivity, which are VASP's. The interfaces are abrupt, with no interlayer. A stack has a gap if r²SCAN gives it over 0.3 eV at its one k-point. The others are averaged in, and the barriers are unsound if they are the majority. The optical permittivity is from r²SCAN in VASP.", "check_against_measurements": {"summary": "Barriers for holes were compared with 18 photoemission values from three groups, mostly of simple oxides on GaN. A change of insulator within one group's values was 0.63 eV off, against 1.03 eV for predicting no change, but among the metal oxides alone it was hardly better than predicting no change. Barriers for electrons failed the same check (1.6 eV off, no better than no change), and oxynitrides, the interface's own dipole and the other properties are unchecked.", "properties": {"barrier for holes": {"bar": "missed, with an error in a change of 0.63 eV, where 0.5 was allowed and predicting no change gives 1.03", "least_change_taken_as_resolved": "0.65 eV"}}, "failed": {"barrier for electrons": "an error in a change of 1.63 eV, against a bar of 0.50 and 1.60 for predicting no change"}}, "known_limit": "Against 12 measured cases on GaN and SiC, ten of this method's conduction edges were within about 0.8 eV, as often high as low. MgO's was about 3 eV too low, and that of an oxide of Al and Ti 1.5 eV too high. So a change in the barrier for electrons between insulators was no better than predicting none. Where our DFT code holds a lanthanide's 4f shell in the core, it uses pslibrary's PAW files with an added f projector. That projector was set by agreement with VASP, so a repeat in VASP isn't wholly independent.", "caveats": ["The learned potential treated Nd as La. DFT has Nd with its 4f shell in the core, so the edges leave out any 4f levels.", "By our own rule, a cell is partly crystallised if its cations' strongest Bragg peak is over half a perfect crystal's. Glassy ones have 0.15 to 0.4 of it, and some lie between.", "The hybrid's gaps of these glasses can miss those of real films by about 2 eV either way. Silica's is 9.9 eV against a measured 8.9 (Afanas'ev and Stesmans, 2000), and MgO's barriers on GaN are 2.3 eV for holes and 0.1 for electrons, against a measured 1.2 and 2.8 (Supardan and colleagues, 2019)."], "against_photoemission": "This very pair wasn't compared. In the check's Al₂O₃ on GaN, the insulator's conduction edge over the channel's valence edge is 0.13 eV above the median of 3 series of measurements (whose values span 0.8 eV), and the barrier for holes is within 0.1 eV of the median of 2 series of measurements (whose values span 0.8 eV). In the check's Al₀.₆₄Ti₀.₃₆O₁.₆₈ on GaN, the insulator's conduction edge over the channel's valence edge is 1.55 eV above one group's measured value, and the barrier for holes is 0.66 eV above one group's measured value. Nitrogen moves the valence edge, and this design may miss by another amount.", "percent_of_stacks_with_a_gap": 100.0, "channel_gap_ev": 3.154, "values": {"electron_barrier_ev": 1.69, "hole_barrier_ev": -0.086, "insulator_gap_ev": 4.758, "density_g_cm3": 4.773, "optical_permittivity": 3.656}, "standard_errors_of_sampling": {"electron_barrier_ev": 0.14, "hole_barrier_ev": 0.136, "insulator_gap_ev": 0.068, "density_g_cm3": 0.042, "optical_permittivity": 0.025}, "partly_crystallised_but_counted_with_the_rest": {"stacks": "0 of 10", "cells_of_the_glass": "0 of 6"}, "definitions": "The barrier for holes is the channel's valence edge less the insulator's, and that for electrons is the insulator's conduction edge less the channel's. By our own rule, the glass's valence edge passes over one filled level for every 20 anions, which in oxides usually puts it 0.2 to 0.7 eV under the highest, and with nitrogen can put it further. Its conduction edge passes over up to as many empty levels that are spread over fewer than ten atoms.", "run_times": ["r²SCAN and HSE06 on the channel's crystal in our DFT code (4 atoms): 11 s on 16 vCPUs (Intel Xeon).", "melt, quench and vibrations of the glass with PET-MAD, 6 runs (111 atoms): 2,066 to 3,667 s each on 4 vCPUs (AMD EPYC).", "r²SCAN relaxation of the glass in our DFT code, 6 runs (111 atoms): 195 to 579 s each on 16 vCPUs (AMD EPYC, Intel Xeon).", "levels of the glass in our DFT code, once with HSE06 and twice with dielectric-dependent PBE0, 6 runs (111 atoms): 138 to 622 s each on 16 vCPUs (AMD EPYC, Intel Xeon).", "melt and quench of the insulator on the channel with PET-MAD, 10 runs (294 atoms): 1,301 to 6,378 s each on 16 vCPUs (AMD EPYC).", "r²SCAN relaxation of the stack in our DFT code, 10 runs (384 atoms): 486 to 2,043 s each on 16 vCPUs (AMD EPYC, Intel Xeon)."]}